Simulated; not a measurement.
{"material": "amorphous Hf₁O₁.₂₂N₀.₅₂ on GaN", "family": "amorphous insulators on GaN and silicon carbide", "design": {"channel": "GaN", "host": "Hf", "guest": null, "share": 0.4, "nitrogen": 0.3}, "what": "one periodic stack of amorphous Hf₁O₁.₂₂N₀.₅₂ and GaN(0001), with two interfaces", "formula": "Ga120Hf40H18N144O53", "method": "Quenched from the melt with the learned potential PET-MAD, and partly relaxed in r²SCAN with the channel's inner planes held. The barriers use this stack's line-up, HSE06 edges for the channel, and dielectric-dependent PBE0 edges for the vibrating glass. The channel is two mirrored halves, whose backs are capped with hydrogen and face each other across a gap.", "check_against_measurements": {"summary": "Barriers for holes were compared with 18 photoemission values from three groups, mostly of simple oxides on GaN. A change of insulator within one group's values was 0.63 eV off, against 1.03 eV for predicting no change, but among the metal oxides alone it was hardly better than predicting no change. Barriers for electrons failed the same check (1.6 eV off, no better than no change), and oxynitrides, the interface's own dipole and the other properties are unchecked.", "properties": {"barrier for holes": {"bar": "missed, with an error in a change of 0.63 eV, where 0.5 was allowed and predicting no change gives 1.03", "least_change_taken_as_resolved": "0.65 eV"}}, "failed": {"barrier for electrons": "an error in a change of 1.63 eV, against a bar of 0.50 and 1.60 for predicting no change"}}, "caveats": ["The hybrid's gaps of these glasses can miss those of real films by about 2 eV either way. Silica's is 9.9 eV against a measured 8.9 (Afanas'ev and Stesmans, 2000), and MgO's barriers on GaN are 2.3 eV for holes and 0.1 for electrons, against a measured 1.2 and 2.8 (Supardan and colleagues, 2019)."], "caution": "Some of these results are doubtful; see the notes after them.", "against_photoemission": "This very pair wasn't compared. In the check's HfO₂ on GaN, the barrier for holes is 0.31 eV above the median of 2 series of measurements (whose values span 1.3 eV). Nitrogen moves the valence edge, and this design may miss by another amount.", "quench_ps": 13.8, "barriers_ev": {"electrons": 0.89, "holes": 0.27}, "r2scan_gap_at_one_k_point_ev": 2.126, "largest_force_left_ev_angstrom": 0.103, "structure_from_learned_potential": {"lattice_angstrom": [[9.567, 5.524, 0.0], [-9.567, 5.524, 0.0], [0.0, 0.0, 44.476]], "sites_fractional": [["Ga", 0.0037, 0.5083, 0.632], ["Ga", 0.1673, 0.8391, 0.6282], ["Ga", 0.0022, 0.0098, 0.6321], ["Ga", 0.1683, 0.3412, 0.6299], ["Ga", 0.3375, 0.6687, 0.6278], ["Ga", 0.3351, 0.1713, 0.6329], ["Ga", 0.5053, 0.5029, 0.6326], ["Ga", 0.6744, 0.8382, 0.6326], ["Ga", 0.5001, 0.003, 0.6286], ["Ga", 0.6664, 0.3354, 0.628], ["Ga", 0.8342, 0.6715, 0.6321], ["Ga", 0.8345, 0.1702, 0.6279], ["N", 0.1693, 0.6711, 0.6162], ["N", 0.3343, 0.0058, 0.6159], ["N", 0.1702, 0.1732, 0.6169], ["N", 0.3393, 0.5025, 0.6161], ["N", 0.5056, 0.8373, 0.6164], ["N", 0.4994, 0.3352, 0.6163], ["N", 0.6679, 0.6699, 0.6169], ["N", 0.8353, 0.0036, 0.6159], ["N", 0.6661, 0.1683, 0.6151], ["N", 0.8359, 0.5046, 0.6167], ["N", 1.0, 0.8408, 0.6168], ["N", 0.0015, 0.341, 0.6162], ["Ga", 0.1665, 0.6667, 0.5721], ["Ga", 0.3335, 0.0015, 0.5721], ["Ga", 0.1672, 0.167, 0.573], ["Ga", 0.3348, 0.4996, 0.5723], ["Ga", 0.5019, 0.834, 0.5724], ["Ga", 0.4989, 0.3335, 0.5726], ["Ga", 0.6665, 0.6668, 0.5731], ["Ga", 0.8336, 0.9995, 0.5723], ["Ga", 0.6665, 0.1667, 0.5715], ["Ga", 0.8343, 0.5013, 0.5726], ["Ga", 0.999, 0.8344, 0.5727], ["Ga", 0.0007, 0.3349, 0.5722], ["N", 0.0, 0.5, 0.5581], ["N", 0.1667, 0.8333, 0.5581], ["N", 0.0, 0.0, 0.5581], ["N", 0.1667, 0.3333, 0.5581], ["N", 0.3333, 0.6667, 0.5581], ["N", 0.3333, 0.1667, 0.5581], ["N", 0.5, 0.5, 0.5581], ["N", 0.6667, 0.8333, 0.5581], ["N", 0.5, 0.0, 0.5581], ["N", 0.6667, 0.3333, 0.5581], ["N", 0.8333, 0.6667, 0.5581], ["N", 0.8333, 0.1667, 0.5581], ["Ga", 0.0, 0.5, 0.5141], ["Ga", 0.1667, 0.8333, 0.5141], ["Ga", 0.0, 0.0, 0.5141], ["Ga", 0.1667, 0.3333, 0.5141], ["Ga", 0.3333, 0.6667, 0.5141], ["Ga", 0.3333, 0.1667, 0.5141], ["Ga", 0.5, 0.5, 0.5141], ["Ga", 0.6667, 0.8333, 0.5141], ["Ga", 0.5, 0.0, 0.5141], ["Ga", 0.6667, 0.3333, 0.5141], ["Ga", 0.8333, 0.6667, 0.5141], ["Ga", 0.8333, 0.1667, 0.5141], ["N", 0.1667, 0.6667, 0.4997], ["N", 0.3333, 1.0, 0.4997], ["N", 0.1667, 0.1667, 0.4997], ["N", 0.3333, 0.5, 0.4997], ["N", 0.5, 0.8333, 0.4997], ["N", 0.5, 0.3333, 0.4997], ["N", 0.6667, 0.6667, 0.4997], ["N", 0.8333, 1.0, 0.4997], ["N", 0.6667, 0.1667, 0.4997], ["N", 0.8333, 0.5, 0.4997], ["N", 0.0, 0.8333, 0.4997], ["N", 1.0, 0.3333, 0.4997], ["Ga", 0.1667, 0.6667, 0.4557], ["Ga", 0.3333, 1.0, 0.4557], ["Ga", 0.1667, 0.1667, 0.4557], ["Ga", 0.3333, 0.5, 0.4557], ["Ga", 0.5, 0.8333, 0.4557], ["Ga", 0.5, 0.3333, 0.4557], ["Ga", 0.6667, 0.6667, 0.4557], ["Ga", 0.8333, 1.0, 0.4557], ["Ga", 0.6667, 0.1667, 0.4557], ["Ga", 0.8333, 0.5, 0.4557], ["Ga", 0.0, 0.8333, 0.4557], ["Ga", 1.0, 0.3333, 0.4557], ["N", 0.0, 0.5, 0.4413], ["N", 0.1667, 0.8333, 0.4413], ["N", 0.0, 0.0, 0.4413], ["N", 0.1667, 0.3333, 0.4413], ["N", 0.3333, 0.6667, 0.4413], ["N", 0.3333, 0.1667, 0.4413], ["N", 0.5, 0.5, 0.4413], ["N", 0.6667, 0.8333, 0.4413], ["N", 0.5, 0.0, 0.4413], ["N", 0.6667, 0.3333, 0.4413], ["N", 0.8333, 0.6667, 0.4413], ["N", 0.8333, 0.1667, 0.4413], ["Ga", 0.0, 0.5, 0.3973], ["Ga", 0.1667, 0.8333, 0.3973], ["Ga", 0.0, 0.0, 0.3973], ["Ga", 0.1667, 0.3333, 0.3973], ["Ga", 0.3333, 0.6667, 0.3973], ["Ga", 0.3333, 0.1667, 0.3973], ["Ga", 0.5, 0.5, 0.3973], ["Ga", 0.6667, 0.8333, 0.3973], ["Ga", 0.5, 0.0, 0.3973], ["Ga", 0.6667, 0.3333, 0.3973], ["Ga", 0.8333, 0.6667, 0.3973], ["Ga", 0.8333, 0.1667, 0.3973], ["N", 0.1667, 0.6667, 0.3829], ["N", 0.3333, 1.0, 0.3829], ["N", 0.1667, 0.1667, 0.3829], ["N", 0.3333, 0.5, 0.3829], ["N", 0.5, 0.8333, 0.3829], ["N", 0.5, 0.3333, 0.3829], ["N", 0.6667, 0.6667, 0.3829], ["N", 0.8333, 1.0, 0.3829], ["N", 0.6667, 0.1667, 0.3829], ["N", 0.8333, 0.5, 0.3829], ["N", 0.0, 0.8333, 0.3829], ["N", 1.0, 0.3333, 0.3829], ["H", 0.3333, 1.0, 0.3599], ["H", 0.1667, 0.1667, 0.3599], ["H", 0.3333, 0.5, 0.3599], ["H", 0.5, 0.8333, 0.3599], ["H", 0.6667, 0.6667, 0.3599], ["H", 0.6667, 0.1667, 0.3599], ["H", 0.8333, 0.5, 0.3599], ["H", 0.0, 0.8333, 0.3599], ["H", 1.0, 0.3333, 0.3599], ["Ga", 0.996, 0.4952, 0.0007], ["Ga", 0.1635, 0.8286, 0.9969], ["Ga", 0.9951, 0.9919, 0.001], ["Ga", 0.1627, 0.3253, 0.9998], ["Ga", 0.3281, 0.6581, 0.0035], ["Ga", 0.3311, 0.1586, 0.9995], ["Ga", 0.4953, 0.4935, 0.9991], ["Ga", 0.6638, 0.8268, 0.0019], ["Ga", 0.4966, 0.9941, 0.0023], ["Ga", 0.6563, 0.3234, 0.9988], ["Ga", 0.8278, 0.6592, 0.9974], ["Ga", 0.8299, 0.1625, 0.001], ["N", 0.1621, 0.6628, 0.014], ["N", 0.3273, 0.9916, 0.0148], ["N", 0.1634, 0.1586, 0.0138], ["N", 0.3292, 0.4916, 0.0148], ["N", 0.497, 0.8252, 0.0155], ["N", 0.494, 0.3265, 0.0143], ["N", 0.6638, 0.6604, 0.0142], ["N", 0.8303, 0.9955, 0.0143], ["N", 0.6644, 0.1631, 0.015], ["N", 0.8269, 0.4927, 0.013], ["N", 0.9943, 0.8251, 0.0136], ["N", 0.9972, 0.3297, 0.0148], ["Ga", 0.1656, 0.667, 0.0584], ["Ga", 0.3317, 0.9988, 0.0583], ["Ga", 0.1668, 0.1658, 0.0581], ["Ga", 0.3333, 0.4983, 0.0586], ["Ga", 0.5, 0.8327, 0.0592], ["Ga", 0.4993, 0.3323, 0.0581], ["Ga", 0.6667, 0.6653, 0.0581], ["Ga", 0.8334, 0.9998, 0.0587], ["Ga", 0.6668, 0.1671, 0.0586], ["Ga", 0.8321, 0.4992, 0.0577], ["Ga", 0.9994, 0.8317, 0.0577], ["Ga", 0.0, 0.3333, 0.0585], ["N", 0.0, 0.5, 0.0728], ["N", 0.1667, 0.8333, 0.0728], ["N", 0.0, 0.0, 0.0728], ["N", 0.1667, 0.3333, 0.0728], ["N", 0.3333, 0.6667, 0.0728], ["N", 0.3333, 0.1667, 0.0728], ["N", 0.5, 0.5, 0.0728], ["N", 0.6667, 0.8333, 0.0728], ["N", 0.5, 0.0, 0.0728], ["N", 0.6667, 0.3333, 0.0728], ["N", 0.8333, 0.6667, 0.0728], ["N", 0.8333, 0.1667, 0.0728], ["Ga", 0.0, 0.5, 0.1168], ["Ga", 0.1667, 0.8333, 0.1168], ["Ga", 0.0, 0.0, 0.1168], ["Ga", 0.1667, 0.3333, 0.1168], ["Ga", 0.3333, 0.6667, 0.1168], ["Ga", 0.3333, 0.1667, 0.1168], ["Ga", 0.5, 0.5, 0.1168], ["Ga", 0.6667, 0.8333, 0.1168], ["Ga", 0.5, 0.0, 0.1168], ["Ga", 0.6667, 0.3333, 0.1168], ["Ga", 0.8333, 0.6667, 0.1168], ["Ga", 0.8333, 0.1667, 0.1168], ["N", 0.1667, 0.6667, 0.1312], ["N", 0.3333, 1.0, 0.1312], ["N", 0.1667, 0.1667, 0.1312], ["N", 0.3333, 0.5, 0.1312], ["N", 0.5, 0.8333, 0.1312], ["N", 0.5, 0.3333, 0.1312], ["N", 0.6667, 0.6667, 0.1312], ["N", 0.8333, 1.0, 0.1312], ["N", 0.6667, 0.1667, 0.1312], ["N", 0.8333, 0.5, 0.1312], ["N", 0.0, 0.8333, 0.1312], ["N", 1.0, 0.3333, 0.1312], ["Ga", 0.1667, 0.6667, 0.1752], ["Ga", 0.3333, 1.0, 0.1752], ["Ga", 0.1667, 0.1667, 0.1752], ["Ga", 0.3333, 0.5, 0.1752], ["Ga", 0.5, 0.8333, 0.1752], ["Ga", 0.5, 0.3333, 0.1752], ["Ga", 0.6667, 0.6667, 0.1752], ["Ga", 0.8333, 1.0, 0.1752], ["Ga", 0.6667, 0.1667, 0.1752], ["Ga", 0.8333, 0.5, 0.1752], ["Ga", 0.0, 0.8333, 0.1752], ["Ga", 1.0, 0.3333, 0.1752], ["N", 0.0, 0.5, 0.1896], ["N", 0.1667, 0.8333, 0.1896], ["N", 0.0, 0.0, 0.1896], ["N", 0.1667, 0.3333, 0.1896], ["N", 0.3333, 0.6667, 0.1896], ["N", 0.3333, 0.1667, 0.1896], ["N", 0.5, 0.5, 0.1896], ["N", 0.6667, 0.8333, 0.1896], ["N", 0.5, 0.0, 0.1896], ["N", 0.6667, 0.3333, 0.1896], ["N", 0.8333, 0.6667, 0.1896], ["N", 0.8333, 0.1667, 0.1896], ["Ga", 0.0, 0.5, 0.2336], ["Ga", 0.1667, 0.8333, 0.2336], ["Ga", 0.0, 0.0, 0.2336], ["Ga", 0.1667, 0.3333, 0.2336], ["Ga", 0.3333, 0.6667, 0.2336], ["Ga", 0.3333, 0.1667, 0.2336], ["Ga", 0.5, 0.5, 0.2336], ["Ga", 0.6667, 0.8333, 0.2336], ["Ga", 0.5, 0.0, 0.2336], ["Ga", 0.6667, 0.3333, 0.2336], ["Ga", 0.8333, 0.6667, 0.2336], ["Ga", 0.8333, 0.1667, 0.2336], ["N", 0.1667, 0.6667, 0.248], ["N", 0.3333, 1.0, 0.248], ["N", 0.1667, 0.1667, 0.248], ["N", 0.3333, 0.5, 0.248], ["N", 0.5, 0.8333, 0.248], ["N", 0.5, 0.3333, 0.248], ["N", 0.6667, 0.6667, 0.248], ["N", 0.8333, 1.0, 0.248], ["N", 0.6667, 0.1667, 0.248], ["N", 0.8333, 0.5, 0.248], ["N", 0.0, 0.8333, 0.248], ["N", 1.0, 0.3333, 0.248], ["H", 0.3333, 1.0, 0.2709], ["H", 0.1667, 0.1667, 0.2709], ["H", 0.3333, 0.5, 0.2709], ["H", 0.5, 0.8333, 0.2709], ["H", 0.6667, 0.6667, 0.2709], ["H", 0.6667, 0.1667, 0.2709], ["H", 0.8333, 0.5, 0.2709], ["H", 0.0, 0.8333, 0.2709], ["H", 1.0, 0.3333, 0.2709], ["O", 0.5955, 0.5152, 0.7291], ["Hf", 0.8613, 0.5574, 0.7641], ["O", 0.8826, 0.706, 0.7327], ["O", 0.3471, 0.6636, 0.6699], ["O", 0.6603, 0.6444, 0.904], ["N", 0.1353, 0.8217, 0.9549], ["O", 0.0582, 0.6031, 0.7332], ["Hf", 0.4879, 0.1082, 0.9318], ["N", 0.1459, 0.4015, 0.8053], ["Hf", 0.8389, 0.0488, 0.7022], ["N", 0.1715, 0.9493, 0.7319], ["N", 0.8154, 0.6498, 0.9541], ["Hf", 0.1577, 0.9924, 0.9332], ["O", 0.5249, 0.6997, 0.7267], ["N", 0.1448, 0.3156, 0.9579], ["N", 0.618, 0.0375, 0.7847], ["O", 0.1456, 0.0474, 0.8404], ["Hf", 0.7973, 0.8015, 0.9307], ["O", 0.9437, 0.8404, 0.7901], ["Hf", 0.7467, 0.7315, 0.8193], ["Hf", 0.3034, 0.7587, 0.8757], ["O", 0.2712, 0.4601, 0.9001], ["O", 0.3525, 0.2948, 0.7284], ["Hf", 0.6349, 0.4728, 0.931], ["O", 0.3181, 0.0562, 0.9018], ["Hf", 0.3327, 0.1015, 0.762], ["Hf", 0.9909, 0.66, 0.9281], ["O", 0.5321, 0.4954, 0.6742], ["Hf", 0.175, 0.4875, 0.9355], ["O", 0.9978, 0.4947, 0.9566], ["N", 0.9726, 0.4302, 0.8528], ["Hf", 0.471, 0.5549, 0.8807], ["N", 0.8346, 0.3673, 0.7807], ["O", 0.9383, 0.0899, 0.7854], ["O", 0.3288, 0.1306, 0.9575], ["O", 0.161, 0.6458, 0.9085], ["O", 0.662, 0.3182, 0.6703], ["O", 0.6915, 0.8367, 0.7908], ["O", 0.6321, 0.9787, 0.7243], ["O", 0.8147, 0.9779, 0.9033], ["Hf", 0.55, 0.3978, 0.8163], ["Hf", 0.7826, 0.0503, 0.8146], ["Hf", 0.8341, 0.3449, 0.6922], ["O", 0.4104, 0.4321, 0.7866], ["O", 0.1803, 0.125, 0.7773], ["O", 0.328, 0.6491, 0.96], ["Hf", 0.1162, 0.2035, 0.8112], ["N", 0.2972, 0.9405, 0.7914], ["Hf", 0.6875, 0.2105, 0.7552], ["O", 0.716, 0.5649, 0.7912], ["O", 0.9813, 0.9876, 0.9565], ["O", 0.9141, 0.802, 0.8463], ["O", 0.2907, 0.593, 0.8527], ["N", 0.1144, 0.1296, 0.8991], ["Hf", 0.5319, 0.3428, 0.701], ["Hf", 0.9976, 0.9636, 0.7537], ["O", 0.0293, 0.1334, 0.7262], ["O", 0.4634, 0.9042, 0.8475], ["Hf", 0.6384, 0.9971, 0.8782], ["Hf", 0.3038, 0.1941, 0.8738], ["O", 0.4725, 0.3714, 0.895], ["Hf", 0.001, 0.4618, 0.8087], ["O", 0.474, 0.98, 0.6706], ["O", 0.0073, 0.0612, 0.6727], ["O", 0.6593, 0.825, 0.9581], ["N", 0.6368, 0.303, 0.9553], ["N", 0.3351, 0.1722, 0.6764], ["N", 0.5441, 0.5797, 0.8363], ["Hf", 0.7127, 0.7002, 0.704], ["O", 0.5071, 0.4906, 0.9583], ["Hf", 0.4134, 0.4951, 0.7445], ["O", 0.9967, 0.324, 0.9084], ["Hf", 0.1949, 0.5715, 0.7012], ["N", 0.6776, 0.1744, 0.9034], ["N", 0.6941, 0.1426, 0.8429], ["O", 0.8386, 0.2229, 0.7254], ["Hf", 0.5625, 0.8482, 0.7621], ["N", 0.4969, 0.9789, 0.9608], ["O", 0.8257, 0.1802, 0.6695], ["Hf", 0.7757, 0.3433, 0.8682], ["N", 0.0101, 0.5249, 0.6765], ["O", 0.7323, 0.3894, 0.7261], ["O", 0.8149, 0.8864, 0.7294], ["O", 0.4515, 0.9249, 0.9051], ["N", 0.0455, 0.6572, 0.7925], ["Hf", 0.4979, 0.0633, 0.8193], ["N", 0.9731, 0.1608, 0.8454], ["Hf", 0.4855, 0.8151, 0.9402], ["Hf", 0.9571, 0.9878, 0.8687], ["O", 0.1645, 0.8466, 0.6705], ["O", 0.2311, 0.4479, 0.7263], ["O", 0.9774, 0.8315, 0.9075], ["O", 0.276, 0.3359, 0.847], ["O", 0.7043, 0.4345, 0.8423], ["Hf", 0.0081, 0.7109, 0.6982], ["N", 0.3697, 0.6914, 0.7791], ["O", 0.5271, 0.2355, 0.7841], ["O", 0.1738, 0.7953, 0.8538], ["O", 0.742, 0.9047, 0.8469], ["N", 0.6876, 0.8514, 0.6756], ["Hf", 0.81, 0.3166, 0.9352], ["N", 0.3214, 0.7915, 0.7199], ["O", 0.8405, 0.1685, 0.9587], ["N", 0.8196, 0.4728, 0.9073], ["O", 0.4399, 0.2005, 0.8394], ["N", 0.8433, 0.6812, 0.6742], ["Hf", 0.3512, 0.5529, 0.8127], ["Hf", 0.1055, 0.3634, 0.8667], ["Hf", 0.5022, 0.8357, 0.6928], ["O", 0.4818, 0.1397, 0.7268], ["Hf", 0.1839, 0.223, 0.6961], ["O", 0.1728, 0.3661, 0.6715], ["Hf", 0.0982, 0.8475, 0.8199], ["Hf", 0.2273, 0.757, 0.7631], ["O", 0.4911, 0.7399, 0.8958], ["Hf", 0.9958, 0.1626, 0.9333], ["Hf", 0.3216, 0.9901, 0.6977]]}, "structure_after_r2scan": {"lattice_angstrom": [[9.567, 5.524, 0.0], [-9.567, 5.524, 0.0], [0.0, 0.0, 44.476]], "sites_fractional": [["Ga", 0.0035, 0.5087, 0.6328], ["Ga", 0.1671, 0.8394, 0.6282], ["Ga", 0.0003, 0.007, 0.6321], ["Ga", 0.169, 0.3392, 0.6313], ["Ga", 0.3357, 0.6677, 0.6285], ["Ga", 0.3357, 0.1717, 0.6322], ["Ga", 0.5054, 0.5039, 0.6328], ["Ga", 0.6746, 0.8387, 0.6329], ["Ga", 0.4994, 0.0025, 0.6284], ["Ga", 0.6652, 0.335, 0.6277], ["Ga", 0.8325, 0.67, 0.6322], ["Ga", 0.8345, 0.1705, 0.6281], ["N", 0.1686, 0.6709, 0.6164], ["N", 0.334, 0.0053, 0.6155], ["N", 0.1685, 0.1714, 0.617], ["N", 0.3379, 0.5018, 0.6167], ["N", 0.5044, 0.836, 0.6166], ["N", 0.4996, 0.3368, 0.616], ["N", 0.6677, 0.6705, 0.6168], ["N", 0.8353, 0.0043, 0.6159], ["N", 0.6662, 0.1679, 0.6151], ["N", 0.8358, 0.504, 0.6167], ["N", 0.999, 0.8391, 0.6166], ["N", 0.0031, 0.3415, 0.6169], ["Ga", 0.1663, 0.6665, 0.5723], ["Ga", 0.3334, 0.0014, 0.572], ["Ga", 0.1668, 0.1669, 0.5731], ["Ga", 0.3345, 0.4994, 0.5727], ["Ga", 0.5016, 0.8336, 0.5726], ["Ga", 0.499, 0.3338, 0.5725], ["Ga", 0.6666, 0.667, 0.5732], ["Ga", 0.8335, 0.9995, 0.5724], ["Ga", 0.6665, 0.1667, 0.5716], ["Ga", 0.8345, 0.5014, 0.5728], ["Ga", 0.9988, 0.8343, 0.5728], ["Ga", 0.0013, 0.3353, 0.5728], ["N", 0.0, 0.5, 0.5581], ["N", 0.1667, 0.8333, 0.5581], ["N", 0.0, 0.0, 0.5581], ["N", 0.1667, 0.3333, 0.5581], ["N", 0.3333, 0.6667, 0.5581], ["N", 0.3333, 0.1667, 0.5581], ["N", 0.5, 0.5, 0.5581], ["N", 0.6667, 0.8333, 0.5581], ["N", 0.5, 0.0, 0.5581], ["N", 0.6667, 0.3333, 0.5581], ["N", 0.8333, 0.6667, 0.5581], ["N", 0.8333, 0.1667, 0.5581], ["Ga", 0.0, 0.5, 0.5141], ["Ga", 0.1667, 0.8333, 0.5141], ["Ga", 0.0, 0.0, 0.5141], ["Ga", 0.1667, 0.3333, 0.5141], ["Ga", 0.3333, 0.6667, 0.5141], ["Ga", 0.3333, 0.1667, 0.5141], ["Ga", 0.5, 0.5, 0.5141], ["Ga", 0.6667, 0.8333, 0.5141], ["Ga", 0.5, 0.0, 0.5141], ["Ga", 0.6667, 0.3333, 0.5141], ["Ga", 0.8333, 0.6667, 0.5141], ["Ga", 0.8333, 0.1667, 0.5141], ["N", 0.1667, 0.6667, 0.4997], ["N", 0.3333, 1.0, 0.4997], ["N", 0.1667, 0.1667, 0.4997], ["N", 0.3333, 0.5, 0.4997], ["N", 0.5, 0.8333, 0.4997], ["N", 0.5, 0.3333, 0.4997], ["N", 0.6667, 0.6667, 0.4997], ["N", 0.8333, 1.0, 0.4997], ["N", 0.6667, 0.1667, 0.4997], ["N", 0.8333, 0.5, 0.4997], ["N", 0.0, 0.8333, 0.4997], ["N", 1.0, 0.3333, 0.4997], ["Ga", 0.1667, 0.6667, 0.4557], ["Ga", 0.3333, 1.0, 0.4557], ["Ga", 0.1667, 0.1667, 0.4557], ["Ga", 0.3333, 0.5, 0.4557], ["Ga", 0.5, 0.8333, 0.4557], ["Ga", 0.5, 0.3333, 0.4557], ["Ga", 0.6667, 0.6667, 0.4557], ["Ga", 0.8333, 1.0, 0.4557], ["Ga", 0.6667, 0.1667, 0.4557], ["Ga", 0.8333, 0.5, 0.4557], ["Ga", 0.0, 0.8333, 0.4557], ["Ga", 1.0, 0.3333, 0.4557], ["N", 0.0, 0.5, 0.4413], ["N", 0.1667, 0.8333, 0.4413], ["N", 0.0, 0.0, 0.4413], ["N", 0.1667, 0.3333, 0.4413], ["N", 0.3333, 0.6667, 0.4413], ["N", 0.3333, 0.1667, 0.4413], ["N", 0.5, 0.5, 0.4413], ["N", 0.6667, 0.8333, 0.4413], ["N", 0.5, 0.0, 0.4413], ["N", 0.6667, 0.3333, 0.4413], ["N", 0.8333, 0.6667, 0.4413], ["N", 0.8333, 0.1667, 0.4413], ["Ga", 0.0, 0.5, 0.3973], ["Ga", 0.1667, 0.8333, 0.3973], ["Ga", 0.0, 0.0, 0.3973], ["Ga", 0.1667, 0.3333, 0.3973], ["Ga", 0.3333, 0.6667, 0.3973], ["Ga", 0.3333, 0.1667, 0.3973], ["Ga", 0.5, 0.5, 0.3973], ["Ga", 0.6667, 0.8333, 0.3973], ["Ga", 0.5, 0.0, 0.3973], ["Ga", 0.6667, 0.3333, 0.3973], ["Ga", 0.8333, 0.6667, 0.3973], ["Ga", 0.8333, 0.1667, 0.3973], ["N", 0.1667, 0.6667, 0.3829], ["N", 0.3333, 1.0, 0.3829], ["N", 0.1667, 0.1667, 0.3829], ["N", 0.3333, 0.5, 0.3829], ["N", 0.5, 0.8333, 0.3829], ["N", 0.5, 0.3333, 0.3829], ["N", 0.6667, 0.6667, 0.3829], ["N", 0.8333, 1.0, 0.3829], ["N", 0.6667, 0.1667, 0.3829], ["N", 0.8333, 0.5, 0.3829], ["N", 0.0, 0.8333, 0.3829], ["N", 1.0, 0.3333, 0.3829], ["H", 0.3333, 1.0, 0.3599], ["H", 0.1667, 0.1667, 0.3599], ["H", 0.3333, 0.5, 0.3599], ["H", 0.5, 0.8333, 0.3599], ["H", 0.6667, 0.6667, 0.3599], ["H", 0.6667, 0.1667, 0.3599], ["H", 0.8333, 0.5, 0.3599], ["H", 0.0, 0.8333, 0.3599], ["H", 1.0, 0.3333, 0.3599], ["Ga", 0.9991, 0.4983, 0.0006], ["Ga", 0.1662, 0.832, 0.997], ["Ga", 0.9986, 0.9954, 0.001], ["Ga", 0.1654, 0.3288, 0.9999], ["Ga", 0.3316, 0.6613, 0.0035], ["Ga", 0.3341, 0.1614, 1.0], ["Ga", 0.4985, 0.4959, 0.9995], ["Ga", 0.6667, 0.8294, 0.0018], ["Ga", 0.4991, 0.9968, 0.0021], ["Ga", 0.6596, 0.3263, 0.9987], ["Ga", 0.831, 0.6627, 0.9973], ["Ga", 0.8327, 0.1655, 0.001], ["N", 0.1653, 0.6654, 0.0141], ["N", 0.3304, 0.9944, 0.0151], ["N", 0.1662, 0.1617, 0.0141], ["N", 0.3325, 0.4948, 0.015], ["N", 0.5001, 0.828, 0.0155], ["N", 0.4971, 0.3289, 0.0146], ["N", 0.6666, 0.6633, 0.0143], ["N", 0.8329, 0.9981, 0.0143], ["N", 0.6671, 0.1654, 0.0151], ["N", 0.8299, 0.4957, 0.0131], ["N", 0.997, 0.8284, 0.0138], ["N", 0.9995, 0.3326, 0.015], ["Ga", 0.1659, 0.6673, 0.0583], ["Ga", 0.332, 0.9989, 0.0583], ["Ga", 0.1671, 0.1662, 0.0581], ["Ga", 0.3336, 0.4986, 0.0586], ["Ga", 0.5004, 0.833, 0.0592], ["Ga", 0.4997, 0.3326, 0.0581], ["Ga", 0.6671, 0.6657, 0.0581], ["Ga", 0.8336, 0.0001, 0.0586], ["Ga", 0.667, 0.1674, 0.0585], ["Ga", 0.8324, 0.4995, 0.0575], ["Ga", 0.9995, 0.832, 0.0577], ["Ga", 0.0002, 0.3337, 0.0585], ["N", 0.0, 0.5, 0.0728], ["N", 0.1667, 0.8333, 0.0728], ["N", 0.0, 0.0, 0.0728], ["N", 0.1667, 0.3333, 0.0728], ["N", 0.3333, 0.6667, 0.0728], ["N", 0.3333, 0.1667, 0.0728], ["N", 0.5, 0.5, 0.0728], ["N", 0.6667, 0.8333, 0.0728], ["N", 0.5, 0.0, 0.0728], ["N", 0.6667, 0.3333, 0.0728], ["N", 0.8333, 0.6667, 0.0728], ["N", 0.8333, 0.1667, 0.0728], ["Ga", 0.0, 0.5, 0.1168], ["Ga", 0.1667, 0.8333, 0.1168], ["Ga", 0.0, 0.0, 0.1168], ["Ga", 0.1667, 0.3333, 0.1168], ["Ga", 0.3333, 0.6667, 0.1168], ["Ga", 0.3333, 0.1667, 0.1168], ["Ga", 0.5, 0.5, 0.1168], ["Ga", 0.6667, 0.8333, 0.1168], ["Ga", 0.5, 0.0, 0.1168], ["Ga", 0.6667, 0.3333, 0.1168], ["Ga", 0.8333, 0.6667, 0.1168], ["Ga", 0.8333, 0.1667, 0.1168], ["N", 0.1667, 0.6667, 0.1312], ["N", 0.3333, 1.0, 0.1312], ["N", 0.1667, 0.1667, 0.1312], ["N", 0.3333, 0.5, 0.1312], ["N", 0.5, 0.8333, 0.1312], ["N", 0.5, 0.3333, 0.1312], ["N", 0.6667, 0.6667, 0.1312], ["N", 0.8333, 1.0, 0.1312], ["N", 0.6667, 0.1667, 0.1312], ["N", 0.8333, 0.5, 0.1312], ["N", 0.0, 0.8333, 0.1312], ["N", 1.0, 0.3333, 0.1312], ["Ga", 0.1667, 0.6667, 0.1752], ["Ga", 0.3333, 1.0, 0.1752], ["Ga", 0.1667, 0.1667, 0.1752], ["Ga", 0.3333, 0.5, 0.1752], ["Ga", 0.5, 0.8333, 0.1752], ["Ga", 0.5, 0.3333, 0.1752], ["Ga", 0.6667, 0.6667, 0.1752], ["Ga", 0.8333, 1.0, 0.1752], ["Ga", 0.6667, 0.1667, 0.1752], ["Ga", 0.8333, 0.5, 0.1752], ["Ga", 0.0, 0.8333, 0.1752], ["Ga", 1.0, 0.3333, 0.1752], ["N", 0.0, 0.5, 0.1896], ["N", 0.1667, 0.8333, 0.1896], ["N", 0.0, 0.0, 0.1896], ["N", 0.1667, 0.3333, 0.1896], ["N", 0.3333, 0.6667, 0.1896], ["N", 0.3333, 0.1667, 0.1896], ["N", 0.5, 0.5, 0.1896], ["N", 0.6667, 0.8333, 0.1896], ["N", 0.5, 0.0, 0.1896], ["N", 0.6667, 0.3333, 0.1896], ["N", 0.8333, 0.6667, 0.1896], ["N", 0.8333, 0.1667, 0.1896], ["Ga", 0.0, 0.5, 0.2336], ["Ga", 0.1667, 0.8333, 0.2336], ["Ga", 0.0, 0.0, 0.2336], ["Ga", 0.1667, 0.3333, 0.2336], ["Ga", 0.3333, 0.6667, 0.2336], ["Ga", 0.3333, 0.1667, 0.2336], ["Ga", 0.5, 0.5, 0.2336], ["Ga", 0.6667, 0.8333, 0.2336], ["Ga", 0.5, 0.0, 0.2336], ["Ga", 0.6667, 0.3333, 0.2336], ["Ga", 0.8333, 0.6667, 0.2336], ["Ga", 0.8333, 0.1667, 0.2336], ["N", 0.1667, 0.6667, 0.248], ["N", 0.3333, 1.0, 0.248], ["N", 0.1667, 0.1667, 0.248], ["N", 0.3333, 0.5, 0.248], ["N", 0.5, 0.8333, 0.248], ["N", 0.5, 0.3333, 0.248], ["N", 0.6667, 0.6667, 0.248], ["N", 0.8333, 1.0, 0.248], ["N", 0.6667, 0.1667, 0.248], ["N", 0.8333, 0.5, 0.248], ["N", 0.0, 0.8333, 0.248], ["N", 1.0, 0.3333, 0.248], ["H", 0.3333, 1.0, 0.2709], ["H", 0.1667, 0.1667, 0.2709], ["H", 0.3333, 0.5, 0.2709], ["H", 0.5, 0.8333, 0.2709], ["H", 0.6667, 0.6667, 0.2709], ["H", 0.6667, 0.1667, 0.2709], ["H", 0.8333, 0.5, 0.2709], ["H", 0.0, 0.8333, 0.2709], ["H", 1.0, 0.3333, 0.2709], ["O", 0.5934, 0.5198, 0.7293], ["Hf", 0.8975, 0.6113, 0.7676], ["O", 0.8868, 0.7313, 0.7318], ["O", 0.3392, 0.6617, 0.6705], ["O", 0.6671, 0.6525, 0.9045], ["N", 0.1404, 0.8284, 0.9552], ["O", 0.0588, 0.627, 0.7349], ["Hf", 0.4961, 0.114, 0.9318], ["N", 0.1587, 0.413, 0.8058], ["Hf", 0.8336, 0.0523, 0.7027], ["N", 0.1739, 0.977, 0.7293], ["N", 0.8222, 0.6576, 0.9541], ["Hf", 0.1667, 0.0011, 0.9332], ["O", 0.5226, 0.7034, 0.7254], ["N", 0.1514, 0.3242, 0.9582], ["N", 0.6408, 0.0543, 0.7839], ["O", 0.1614, 0.0622, 0.8413], ["Hf", 0.8047, 0.8093, 0.9306], ["O", 0.9539, 0.8217, 0.7875], ["Hf", 0.7538, 0.7377, 0.8209], ["Hf", 0.315, 0.7707, 0.8754], ["O", 0.2808, 0.4713, 0.9008], ["O", 0.3468, 0.302, 0.728], ["Hf", 0.6422, 0.479, 0.9311], ["O", 0.3285, 0.0664, 0.9023], ["Hf", 0.3387, 0.112, 0.7608], ["Hf", 0.9995, 0.6687, 0.9274], ["O", 0.5333, 0.5013, 0.6741], ["Hf", 0.1817, 0.4953, 0.9357], ["O", 0.0051, 0.5029, 0.957], ["N", 0.9829, 0.4412, 0.8532], ["Hf", 0.478, 0.5616, 0.881], ["N", 0.8476, 0.4038, 0.7807], ["O", 0.9518, 0.0945, 0.7869], ["O", 0.3344, 0.1342, 0.9584], ["O", 0.1731, 0.6579, 0.9086], ["O", 0.6588, 0.3197, 0.6694], ["O", 0.7109, 0.8519, 0.7935], ["O", 0.6299, 0.9852, 0.7219], ["O", 0.8273, 0.9895, 0.9046], ["Hf", 0.5613, 0.4073, 0.8154], ["Hf", 0.7957, 0.0587, 0.8156], ["Hf", 0.8289, 0.3458, 0.692], ["O", 0.414, 0.435, 0.7869], ["O", 0.1816, 0.1161, 0.7798], ["O", 0.3364, 0.655, 0.9605], ["Hf", 0.1311, 0.216, 0.8117], ["N", 0.3145, 0.9513, 0.7899], ["Hf", 0.7047, 0.2422, 0.757], ["O", 0.7216, 0.5776, 0.792], ["O", 0.9904, 0.9969, 0.9572], ["O", 0.931, 0.82, 0.8451], ["O", 0.3023, 0.604, 0.853], ["N", 0.1256, 0.1376, 0.9], ["Hf", 0.5314, 0.3471, 0.7007], ["Hf", 0.9971, 0.9687, 0.7536], ["O", 0.0213, 0.1303, 0.7264], ["O", 0.4745, 0.9154, 0.847], ["Hf", 0.6481, 0.0064, 0.8782], ["Hf", 0.3164, 0.2033, 0.8738], ["O", 0.4823, 0.3807, 0.8954], ["Hf", 0.014, 0.4725, 0.8089], ["O", 0.4723, 0.9796, 0.6698], ["O", 0.9998, 0.046, 0.6731], ["O", 0.6639, 0.8285, 0.9584], ["N", 0.6445, 0.3086, 0.9555], ["N", 0.3391, 0.1726, 0.6752], ["N", 0.5523, 0.588, 0.8368], ["Hf", 0.708, 0.7021, 0.7042], ["O", 0.5143, 0.4931, 0.959], ["Hf", 0.4113, 0.5016, 0.7447], ["O", 0.0065, 0.3331, 0.9088], ["Hf", 0.1934, 0.5864, 0.7033], ["N", 0.6861, 0.1818, 0.9036], ["N", 0.7062, 0.1533, 0.843], ["O", 0.8401, 0.231, 0.726], ["Hf", 0.5991, 0.868, 0.7602], ["N", 0.5017, 0.9821, 0.9609], ["O", 0.8265, 0.1824, 0.6696], ["Hf", 0.7843, 0.3548, 0.8678], ["N", 0.0064, 0.5283, 0.6775], ["O", 0.7227, 0.3871, 0.724], ["O", 0.7931, 0.8918, 0.7347], ["O", 0.4604, 0.9335, 0.9051], ["N", 0.0773, 0.674, 0.7956], ["Hf", 0.5134, 0.0738, 0.8182], ["N", 0.9865, 0.1718, 0.8458], ["Hf", 0.4916, 0.8193, 0.9398], ["Hf", 0.9698, 0.9998, 0.8692], ["O", 0.1625, 0.8479, 0.6702], ["O", 0.2299, 0.4742, 0.7306], ["O", 0.9847, 0.8381, 0.9077], ["O", 0.2873, 0.3475, 0.8484], ["O", 0.7138, 0.4501, 0.843], ["Hf", 0.0047, 0.7176, 0.6973], ["N", 0.4004, 0.7076, 0.7793], ["O", 0.5358, 0.2451, 0.7836], ["O", 0.1887, 0.8156, 0.8544], ["O", 0.7533, 0.9158, 0.849], ["N", 0.6876, 0.8537, 0.6758], ["Hf", 0.818, 0.3235, 0.9349], ["N", 0.322, 0.7999, 0.7202], ["O", 0.8476, 0.1761, 0.9591], ["N", 0.8276, 0.4806, 0.9077], ["O", 0.4542, 0.2097, 0.8394], ["N", 0.8363, 0.6785, 0.6742], ["Hf", 0.3663, 0.5654, 0.8129], ["Hf", 0.1163, 0.376, 0.867], ["Hf", 0.5002, 0.8361, 0.6923], ["O", 0.4782, 0.1458, 0.7258], ["Hf", 0.1787, 0.2001, 0.6958], ["O", 0.1756, 0.3496, 0.673], ["Hf", 0.1181, 0.8667, 0.8198], ["Hf", 0.2542, 0.7648, 0.7656], ["O", 0.5012, 0.7498, 0.8957], ["Hf", 0.003, 0.1698, 0.9333], ["Hf", 0.3237, 0.9945, 0.6974]]}, "definitions": "The barrier for holes is the channel's valence edge less the insulator's, and that for electrons is the insulator's conduction edge less the channel's. By our own rule, the glass's valence edge passes over one filled level for every 20 anions, which in oxides usually puts it 0.2 to 0.7 eV under the highest, and with nitrogen can put it further. Its conduction edge passes over up to as many empty levels that are spread over fewer than ten atoms.", "notes_on_the_results": {"known_limit": "Against 12 measured cases on GaN and SiC, ten of this method's conduction edges were within about 0.8 eV, as often high as low. MgO's was about 3 eV too low, and that of an oxide of Al and Ti 1.5 eV too high. So a change in the barrier for electrons between insulators was no better than predicting none. "}, "run_times": ["r²SCAN and HSE06 on the channel's crystal (4 atoms): 11 s on 16 vCPUs (Intel Xeon).", "melt, quench and vibrations of the glass with PET-MAD, 6 runs (104 atoms): 945 to 2,884 s each on 4 vCPUs (AMD EPYC, Intel Xeon).", "r²SCAN relaxation of the glass in the DFT code, 6 runs (104 atoms): 218 to 362 s each on 16 vCPUs (AMD EPYC, Intel Xeon).", "levels of the glass in the DFT code, once with HSE06 and twice with dielectric-dependent PBE0, 6 runs (104 atoms): 527 to 971 s each on 16 vCPUs (AMD EPYC, Intel Xeon).", "melt and quench of the insulator on the channel with PET-MAD, 10 runs (285 atoms): 756 to 2,100 s each on 16 vCPUs (AMD EPYC, Intel Xeon).", "r²SCAN relaxation of the stack in the DFT code, 10 runs (375 atoms): 430 to 848 s each on 16 vCPUs (AMD EPYC, Intel Xeon)."]}